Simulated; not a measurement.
{"formula": "LaRhCuGaSn", "space_group": "P4/nmm", "property": "relaxed structure and formation energy", "method": {"name": "r²SCAN", "program": "dft", "known_error": "On alloys and other crystals with few anions or none in our tests, it missed measured formation enthalpies by 0.05 eV per atom and volumes by 1.5% on average. Its competing phases and elements may have used any of our builds. Put on one zero, their energies agreed within 0.13 meV per atom in nine of ten, but about one magnetic run in fifty ended in another state."}, "notes": ["A learned potential took the relaxation's first steps, and DFT finished it. No distortion of lower symmetry was looked for, except any that an order of spins or orbitals brings, so the crystal may be unstable against one.", "The values with spin–orbit coupling rest on a further run, with no atom moved. All the others leave it out.", "The hull is built from a list of measured and predicted phases of these elements, in the same method. Most of those were relaxed by a learned potential and then loosely by DFT, which in a few left the potential's cell as it was.", "In our tests the cohesive energies of 22 transition metals missed by 0.4 eV per atom on average, and a compound carries its elements' errors in proportion.", "The states at the Fermi level are averaged over about 0.1 eV.", "Our list of phases has no other structure of this formula, so none was compared.", "r²SCAN puts grey tin, the reference for Sn, about 0.1 eV per atom too far below white tin, the metal (against the real difference in Mehl et al., arXiv:2010.07168). So a metal's formation energy can be about 0.1 eV too high for each Sn atom, as our fit to measured intermetallics also finds, with a wide scatter. That changes its energy above the hull only where elemental Sn is a competing phase."], "values": {"formation_energy_eV_per_atom": -0.685, "energy_above_hull_meV_per_atom": 15, "cohesive_energy_eV_per_atom": 4.56, "band_gap_eV": 0.0, "states_at_fermi_level_per_eV_per_atom": 0.45, "unenhanced_sommerfeld_coefficient_mJ_per_K2_per_mol_of_atoms": 1.06, "density_g_per_cm3": 8.05, "volume_Å3_per_atom": 20.37, "magnetic_order": "none", "formation_energy_with_spin_orbit_eV_per_atom": -0.684, "band_gap_with_spin_orbit_eV": 0.0, "states_at_fermi_level_with_spin_orbit_per_eV_per_atom": 0.45, "dimensions_of_bonding": 3, "is_polar": false, "nearest_neighbours_Å": {"Rh–Ga": 2.45, "Rh–Sn": 2.62, "Cu–Sn": 2.66, "La–Cu": 3.28}, "neighbours": {"La": "4 Cu at 3.28 Å, 4 Sn at 3.36 Å, 4 Ga at 3.42 Å and 5 Rh (1 at 3.49 and 4 at 3.61 Å) [1 more Sn at 3.75 Å]", "Rh": "4 Ga at 2.45 Å, 1 Sn at 2.62 Å and 5 La (1 at 3.49 and 4 at 3.61 Å)", "Cu": "4 Sn at 2.66 Å, 4 Cu at 3.21 Å and 4 La at 3.28 Å", "Ga": "4 Rh at 2.45 Å, 4 Ga at 3.21 Å and 4 La at 3.42 Å", "Sn": "1 Rh at 2.62 Å, 4 Cu at 2.66 Å and 4 La at 3.36 Å [1 more La at 3.75 Å]"}, "shortest_distances_of_other_pairs_Å": {"Rh–Rh": 3.71}, "lowest_mixture_of_other_formulas": [{"formula": "LaCu2Sn2", "space_group": "P4/nmm", "share_of_atoms": 0.5, "formation_energy_eV_per_atom": -0.501, "structure_is_from": "the Materials Project"}, {"formula": "LaRh2Ga2", "space_group": "I4/mmm", "share_of_atoms": 0.5, "formation_energy_eV_per_atom": -0.9, "structure_is_from": "OQMD"}], "energy_above_that_mixture_meV_per_atom": 15}, "structure": {"origin_choice": 2, "cell": {"a": 4.545, "c": 9.86}, "sites": [["La", "2c", 0.25, 0.25, 0.2403], ["Rh", "2c", 0.25, 0.25, 0.5939], ["Cu", "2a", 0.75, 0.25, 0], ["Ga", "2b", 0.75, 0.25, 0.5], ["Sn", "2c", 0.25, 0.25, 0.86]], "relaxed_in": "r²SCAN", "before_relaxation": {"source": "a calculated one from the Open Quantum Materials Database", "space_group": "P4/nmm", "origin_choice": 2, "cell": {"a": 4.55, "c": 9.95}, "sites": [["La", "2c", 0.25, 0.25, 0.2433], ["Rh", "2c", 0.25, 0.25, 0.5978], ["Cu", "2a", 0.75, 0.25, 0], ["Ga", "2b", 0.75, 0.25, 0.5], ["Sn", "2c", 0.25, 0.25, 0.8616]]}}, "notes_on_the_results": {"notes": ["The formation energy is relative to double hcp La, fcc Rh, fcc Cu, α-Ga and grey Sn.", "No lower state came from starting with parallel or opposed spins."]}, "run_times": {"relaxation_and_ground_state": ["The learned potential PET-MAD, first guess at the structure, which DFT may not use (10 atoms): 12 s on 4 vCPUs (AMD EPYC).", "r²SCAN single point, 8 runs (10 atoms): from 11 s (196 k-points, light settings) to 30 s (192 k-points, spin-polarised, light settings) on 4 vCPUs (AMD EPYC), summing to 2.5 min.", "r²SCAN single point, 4 runs (20 atoms, spin-polarised, light settings): from 16 s (98 k-points) to 22 s (96 k-points) on 16 vCPUs (AMD EPYC), summing to 72 s.", "r²SCAN relaxation (10 atoms, 196 k-points, 7 steps): 14 s on 16 vCPUs (AMD EPYC).", "r²SCAN single point with band energies (10 atoms, 216 k-points, bands at 121 k-points): 11 s on 16 vCPUs (AMD EPYC).", "r²SCAN single point with density of states (10 atoms, 147 k-points, 1,176-point k-mesh for the density of states): 10 s on 16 vCPUs (AMD EPYC).", "r²SCAN+SOC single point with density of states (10 atoms, 147 k-points, 1,176-point k-mesh for the density of states): 30 s on 16 vCPUs (AMD EPYC).", "Together these used 47 vCPU-minutes."]}}